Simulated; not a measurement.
{"formula": "K2ThSnS4", "space_group": "P2/m", "property": "Bader charges", "method": {"name": "r²SCAN+rVV10, with Bader's analysis of the density", "program": "our DFT code", "known_error": "In our tests on over 100 crystals, our DFT code's and VASP's mean charges of an element differed by 0.01 e in the median, and by about 0.3 e at most, in perchlorates, where our DFT code's match a calculation with all the electrons."}, "notes": ["A Bader charge is not an oxidation state: in a salt it's usually smaller, and in an alloy it also counts how the atoms share the space.", "Our own script averages the atoms' charges, and gives any maximum of the density on a bond between two like atoms of a non-metal or metalloid to those atoms.", "The values leave out spin–orbit coupling.", "The remaining notes are on the crystal's structure and ground state.", "The gap in r²SCAN+rVV10 is typically 20 to 30% too narrow, by our tests."], "structure": {"cell": {"a": 7.33, "b": 4.197, "c": 7.562, "beta": 108.18}, "sites": [["K", "1a", 0, 0, 0], ["K", "1e", 0.5, 0.5, 0], ["Th", "1f", 0, 0.5, 0.5], ["Sn", "1g", 0.5, 0, 0.5], ["S", "2m", 0.2259, 0, 0.7088], ["S", "2n", 0.2474, 0.5, 0.2906]], "relaxed_in": "r²SCAN+rVV10", "starting_structure": "a calculated one from the Alexandria database"}, "values": {"mean_charges_e": {"K": 0.81, "Th": 2.34, "Sn": 1.08, "S": -1.26}, "mean_basin_volumes_Å3": {"K": 21.2, "Th": 21.3, "Sn": 23.2, "S": 33.5}}, "ground_state": {"method": "r²SCAN+rVV10", "program": "our DFT code", "energy_above_hull_meV_per_atom": 34, "magnetic_order": "none"}, "run_times": {"this_property": ["Our DFT code, r²SCAN+rVV10 single point with Bader charges (8 atoms, 168 k-points): 28 s on 4 vCPUs (Intel Xeon)."]}}